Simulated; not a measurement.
{"subject": "Diffusion of one Cu adatom at a B step (with a triangular microfacet), with Ta in every second site of its edge, of Cu(111)", "series": ["Cu adatoms at a B step (with a triangular microfacet) of Cu(111), with a solute in its edge, in which the solute changes"], "substrate": "The cell has Cu₉₄Ta₂ and one adatom, in 10.07 × 11.81 Å at 90°, and is 24.2 Å high. It was cut from the fcc crystal (a = 3.561 Å in r²SCAN+rVV10), with close-packed rows along x, and its lowest 48 atoms are held. The slab is the vicinal (3 3 2) face, whose straight steps have no kinks and lie only five or six rows apart. The added element's arrangement is a chosen model, and wasn't compared with others, such as mixed, clustered or misfitted ones. The clean slab was relaxed in each semilocal method, also from one random shake, which found nothing lower by over 0.02 eV. No other reconstruction was tried, whatever the real face does.", "method": {"r²SCAN+rVV10": "Plane-wave PAW in the DFT code, with a cutoff of 450 eV (the middle of a smooth one), 3 × 3 k-points centred on Γ, Gaussian smearing of 0.15 eV extrapolated to zero, and a dipole correction. Spin is collinear, with a free moment. Each site and saddle is converged to 0.03 eV/Å on DFT's own forces, and each saddle's DFT curvature along its path is negative or nearly zero, unless a doubt says otherwise. Forces had an SCF tolerance of 1e-6 eV an atom, which is looser than the default. Each energy had the default, and the program's search for lower electronic states.", "PBEsol": "Converged in the same way at its own lattice constant (+0.1%), with a cutoff of 420 eV. Its points began at r²SCAN+rVV10's, and it had no search of its own for other sites or paths.", "RPBE": "Converged in the same way at its own lattice constant (+3.2%), with a cutoff of 420 eV. Its points began at r²SCAN+rVV10's, and it had no search of its own for other sites or paths.", "search": "The learned potential PET-MAD-S v1.6.0, corrected to this case's 38 r²SCAN+rVV10 points, proposed the structures. From 23 unlike places it found 6 sites and traced 5 paths between sites, and 3 exchanges with one surface atom, of which DFT followed the lowest if it came within about 0.6 eV of the hops. Every energy here is DFT's, but which sites a saddle joins, and the stability of each point in other directions, rest on that corrected potential.", "left_out": "The energies have no zero-point or thermal part, and no spin–orbit coupling. The cell is neutral, and the surface has no defects but those named."}, "known_errors": ["Against 5 measured barriers along steps, r²SCAN+rVV10's median error is 35% (0.27 eV), and against 10 measured Ehrlich–Schwoebel barriers it is 0.15 eV (120% of their mean size), with 0.68 eV the worst. PBEsol's are 39% and 136%, and RPBE's 30% and 98%. Always guessing the median measured value would err by 18% and 0.05 eV (44%), so both miss our marks. It was noticed afterwards that one measured descent probably counts from a trap at the step's brink. Counted so, r²SCAN+rVV10's median error falls to 0.10 eV (85%), which still misses. Real steps have kinks, at which descent can be easier. On flat faces, mostly of metals, r²SCAN+rVV10's barriers have a median error of 26% against 87 measurements, which misses our mark of 20%.", "Against 26 measured adsorption energies of metal atoms, nearly all on metals, r²SCAN+rVV10's median error is 26% (0.53 eV; always guessing the measured median gives 15%), and it binds too strongly in 21. That misses our mark of 10%.", "A harder search from other starts, begun on another potential, was made for 7 random cases of this sort (1 slower one had not ended, and may do worse). It changed none of 27 barriers by over 0.03 eV, and 1 more had a value in only one of the searches. Rearranged structures are only met by chance, and it met one over 0.1 eV below the usual search's lowest in none of those cases.", "In 4 random cases at steps, one more layer with a finer k-mesh and more vacuum changed barriers by a mean of 0.02 eV (4% of their mean size) and at most 0.05 eV, and adsorption energies by a mean of 0.01 eV (1% or less of their mean size) and at most 0.01 eV. It changed one case's Ehrlich–Schwoebel barriers by more, from +0.09 to -0.06 eV by a hop, and from -0.07 to -0.16 by exchange. Wider terraces weren't tried. "], "meanings": "An adsorption energy is from the clean slab and the free atom, and is negative where the atom binds. The terrace's hop runs along the step, between the first and second rows behind the edge's own. A barrier for descending counts from the lowest site at the brink, or from the terrace's if the brink has none. An Ehrlich–Schwoebel barrier is the descent's saddle less that of the terrace's hop. In an exchange the adatom takes the place of an atom of the edge, and pushes it out to the step's foot. Exchange on the terrace and along the foot isn't covered, though on some (100) faces it is the terrace's easier move.", "doubts": ["Some of these results are doubtful; see the notes after them."], "energies_eV": {"barrier for hopping on the terrace": {"r²SCAN+rVV10": 0.042, "PBEsol": 0.045, "RPBE": 0.044}, "barrier for hopping along the step's foot": {"r²SCAN+rVV10": 0.679, "PBEsol": 0.684, "RPBE": 0.548}, "barrier for descending by a hop": {"r²SCAN+rVV10": 0.251, "PBEsol": 0.273, "RPBE": 0.114}, "Ehrlich–Schwoebel barrier, by a hop": {"r²SCAN+rVV10": -0.034, "PBEsol": -0.041, "RPBE": -0.23}, "barrier for descending by exchange": {"r²SCAN+rVV10": 0.114, "PBEsol": 0.111, "RPBE": 0.082}, "Ehrlich–Schwoebel barrier, by exchange": {"r²SCAN+rVV10": -0.171, "PBEsol": -0.203, "RPBE": -0.262}, "energy at the step's foot, from the terrace": {"r²SCAN+rVV10": -0.935, "PBEsol": -0.927, "RPBE": -0.765}, "adsorption energy at the step's foot": {"r²SCAN+rVV10": -4.067, "PBEsol": -3.997, "RPBE": -3.056}, "adsorption energy in the rearranged structure": {"r²SCAN+rVV10": -4.161}}, "agreement_between_methods": ["The barrier for hopping along the step's foot spans 0.136 eV among these 3 methods, or 21% of their mean size.", "The adsorption energy at the step's foot spans 1.011 eV among these 3 methods, or 27% of their mean size.", "Of descent by a hop and descent by exchange, descent by exchange is lower in r²SCAN+rVV10, PBEsol and RPBE.", "They agree on the sign of each energy that more than one of them gives."], "rates_per_second": {"about": "At 25, 100, 250 and 400 °C, for crossing one copy of that saddle from the site that its barrier counts from, by transition-state theory with no tunnelling or recrossing. Every method takes r²SCAN+rVV10's prefactors, which treat the adatom alone, on a held slab, as a quantum harmonic oscillator. The prefactors haven't been checked against measurements, and an error of 0.1 eV in a barrier changes a rate 49-fold at 25 °C and 5.6-fold at 400 °C.", "hopping on the terrace": {"prefactor": "2.1e12, 2.1e12, 2.1e12, 2.1e12 (from vibrations of 2.7, 2.8 and 5.8 THz at the site, and 3.7 and 5.9 THz across the saddle)", "note": "The barrier is under 3 kT from 25 °C in r²SCAN+rVV10, PBEsol and RPBE. The motion is then no longer by separate hops, and the rate is only a scale.", "r²SCAN+rVV10": "4.1e11, 5.6e11, 8.2e11, 1.0e12", "PBEsol": "3.6e11, 5.1e11, 7.7e11, 9.6e11", "RPBE": "3.8e11, 5.3e11, 7.8e11, 9.7e11", "fastest_over_slowest": "1.1, 1.1, 1.1, 1.1"}, "hopping along the step's foot": {"prefactor": "2.9e12, 2.9e12, 2.9e12, 2.9e12 (from vibrations of 2.8, 4.7 and 5.2 THz at the site, and 4.3 and 5.5 THz across the saddle)", "r²SCAN+rVV10": "9.6e0, 1.9e3, 8.2e5, 2.4e7", "PBEsol": "7.9e0, 1.7e3, 7.4e5, 2.2e7", "RPBE": "1.6e3, 1.1e5, 1.5e7, 2.3e8", "fastest_over_slowest": "2.0e2, 69, 20, 10"}, "descending by a hop": {"prefactor": "2.5e12, 2.5e12, 2.5e12, 2.5e12 (from vibrations of 2.6, 2.9 and 5.8 THz at the site, and 3.0 and 5.6 THz across the saddle)", "note": "The barrier is under 3 kT from 250 °C in RPBE. The motion is then no longer by separate hops, and the rate is only a scale.", "r²SCAN+rVV10": "1.5e8, 1.0e9, 9.6e9, 3.3e10", "PBEsol": "6.2e7, 5.2e8, 5.9e9, 2.3e10", "RPBE": "3.0e10, 7.3e10, 2.0e11, 3.5e11", "fastest_over_slowest": "4.9e2, 1.4e2, 34, 16"}, "descending by exchange": {"prefactor": "2.1e12, 2.1e12, 2.1e12, 2.1e12 (assumed to be that for hopping on the terrace, so these rates may be tenfold off or more)", "note": "The barrier is under 3 kT from 100 °C in RPBE, and from 250 °C in r²SCAN+rVV10 and PBEsol. The motion is then no longer by separate hops, and the rate is only a scale.", "r²SCAN+rVV10": "2.5e10, 6.0e10, 1.7e11, 2.9e11", "PBEsol": "2.8e10, 6.6e10, 1.8e11, 3.1e11", "RPBE": "8.5e10, 1.6e11, 3.4e11, 5.1e11", "fastest_over_slowest": "3.5, 2.7, 2, 1.7"}}, "sites_and_saddles_in_r²SCAN+rVV10": {"terrace site": {"nearest_neighbours_A": "1 Cu at 2.33, 2 Cu at 2.34", "distance_beyond_the_edge's_row_A": -2.89, "height_over_the_edge's_row_A": 1.88, "most_displaced_atom_of_the_slab": "Cu, by 0.05 Å", "adatom's_Bader_charge_e": 0.05, "adatom's_Hirshfeld_moment_muB": 0.0, "change_in_the_work_function_eV": -0.27, "atoms_around_the_adatom_A": "Cu 0.00 0.00 0.00; Cu 0.00 -1.09 -2.06; Cu 1.31 1.10 -1.60; Cu -1.31 1.10 -1.60; Cu 2.51 -1.05 -1.98; Cu -2.51 -1.05 -1.98; Cu 0.00 3.19 -1.34; Cu 1.26 0.05 -3.90; Cu -1.26 0.05 -3.90; Cu 0.00 2.19 -3.56; Cu 1.27 -3.19 -2.40; Cu -1.27 -3.19 -2.40"}, "saddle on the terrace": {"energy_over_the_terrace_site_eV": 0.042, "nearest_neighbours_A": "1 Cu at 2.28, 1 Cu at 2.29, 1 Cu at 2.67, 1 Cu at 2.73", "distance_beyond_the_edge's_row_A": -3.25, "height_over_the_edge's_row_A": 1.87, "most_displaced_atom_of_the_slab": "Cu, by 0.14 Å", "adatom's_Bader_charge_e": 0.04, "adatom's_Hirshfeld_moment_muB": 0.0, "change_in_the_work_function_eV": -0.25, "adatom's_rough_share_of_the_motion_along_the_path": 0.99, "atoms_around_the_adatom_A": "Cu 0.00 0.00 0.00; Cu -0.69 -0.75 -2.04; Cu 0.67 1.52 -1.57; Cu 1.81 -0.68 -1.84; Cu -1.86 1.40 -1.42; Cu 0.60 -2.84 -2.31; Cu 3.14 1.45 -1.52; Cu -3.18 -0.69 -1.93; Cu -0.64 3.57 -1.28; Cu 0.60 0.41 -3.84; Cu -1.94 -2.84 -2.33"}, "site at the brink": {"energy_over_the_terrace_site_eV": -0.243, "nearest_neighbours_A": "2 Cu at 2.36, 1 Ta at 2.54", "distance_beyond_the_edge's_row_A": -1.64, "height_over_the_edge's_row_A": 1.98, "most_displaced_atom_of_the_slab": "Cu, by 0.06 Å", "adatom's_Bader_charge_e": -0.13, "adatom's_Hirshfeld_moment_muB": 0.0, "change_in_the_work_function_eV": -0.2, "atoms_around_the_adatom_A": "Cu 0.00 0.00 0.00; Cu 1.30 -0.15 -1.96; Cu -1.30 -0.15 -1.96; Ta 0.00 2.09 -1.45; Cu 0.00 -2.25 -2.30; Cu 2.52 1.98 -1.67; Cu -2.52 1.98 -1.67; Cu 0.00 1.02 -3.80; Cu 2.53 -2.28 -2.33; Cu -2.53 -2.28 -2.34"}, "saddle of the descent by a hop": {"energy_over_the_terrace_site_eV": 0.008, "nearest_neighbours_A": "1 Cu at 2.30, 1 Ta at 2.51", "distance_beyond_the_edge's_row_A": 0.64, "height_over_the_edge's_row_A": 2.01, "most_displaced_atom_of_the_slab": "Cu, by 0.04 Å", "adatom's_Bader_charge_e": -0.2, "adatom's_Hirshfeld_moment_muB": 0.12, "cell's_moment_muB": 1.45, "change_in_the_work_function_eV": -0.04, "adatom's_rough_share_of_the_motion_along_the_path": 0.99, "atoms_around_the_adatom_A": "Cu 0.00 0.00 0.00; Cu 0.88 -0.26 -2.11; Ta -1.66 -0.14 -1.87; Cu -0.41 -2.38 -2.35; Ta 3.37 -0.16 -1.90; Cu 2.13 -2.39 -2.36; Cu -0.40 0.95 -3.85"}, "saddle of the descent by exchange": {"energy_over_the_terrace_site_eV": -0.129, "nearest_neighbours_A": "1 Cu at 2.29, 1 Ta at 2.46", "distance_beyond_the_edge's_row_A": -1.12, "height_over_the_edge's_row_A": 1.96, "most_displaced_atom_of_the_slab": "Ta, by 0.14 Å", "adatom's_Bader_charge_e": -0.15, "adatom's_Hirshfeld_moment_muB": 0.0, "change_in_the_work_function_eV": -0.15, "adatom's_rough_share_of_the_motion_along_the_path": 0.94, "atoms_around_the_adatom_A": "Cu 0.00 0.00 0.00; Cu 0.55 -0.68 -2.12; Ta -0.78 1.72 -1.58; Cu -1.93 -0.62 -1.89; Cu 1.75 1.40 -1.64; Cu 3.08 -0.67 -2.00; Cu -0.72 -2.78 -2.39; Cu -0.73 0.52 -3.88; Cu -3.27 1.47 -1.76; Cu 1.80 -2.80 -2.42"}, "site at the step's foot": {"energy_over_the_terrace_site_eV": -0.935, "nearest_neighbours_A": "1 Cu at 2.38, 1 Cu at 2.39, 1 Cu at 2.44, 1 Cu at 2.57, 1 Ta at 2.59", "distance_beyond_the_edge's_row_A": 2.2, "height_over_the_edge's_row_A": -0.01, "most_displaced_atom_of_the_slab": "Cu, by 0.12 Å", "adatom's_Bader_charge_e": -0.15, "adatom's_Hirshfeld_moment_muB": 0.0, "change_in_the_work_function_eV": 0.09, "atoms_around_the_adatom_A": "Cu 0.00 0.00 0.00; Cu -0.89 1.23 -1.83; Cu -0.86 -2.22 -0.27; Cu 0.40 -0.98 -2.20; Cu 1.63 1.12 -1.65; Ta 1.67 -1.97 -0.19; Cu -2.10 -0.93 -2.12; Cu 0.40 3.29 -1.38; Cu 2.94 -0.95 -2.15; Ta -3.36 -2.02 -0.19; Cu -3.38 1.17 -1.74; Cu -0.86 -3.14 -2.56; Cu -0.86 0.09 -4.08; Cu -2.14 3.31 -1.41"}, "saddle along the step's foot": {"energy_over_the_terrace_site_eV": -0.256, "nearest_neighbours_A": "1 Cu at 2.26, 1 Ta at 2.46", "distance_beyond_the_edge's_row_A": 2.5, "height_over_the_edge's_row_A": 0.04, "most_displaced_atom_of_the_slab": "Cu, by 0.23 Å", "adatom's_Bader_charge_e": -0.12, "adatom's_Hirshfeld_moment_muB": 0.19, "cell's_moment_muB": 0.88, "change_in_the_work_function_eV": 0.07, "adatom's_rough_share_of_the_motion_along_the_path": 0.95, "atoms_around_the_adatom_A": "Cu 0.00 0.00 0.00; Cu 0.00 0.98 -2.04; Ta 0.00 -2.45 -0.19; Cu -1.24 -1.22 -2.15; Cu 1.24 -1.22 -2.15; Cu -2.50 0.88 -1.83; Cu 2.50 0.88 -1.83; Cu 2.52 -2.50 -0.45; Cu -2.52 -2.50 -0.45; Cu 1.26 3.01 -1.50; Cu -1.26 3.01 -1.50; Cu 0.00 -0.22 -4.16"}, "rearranged structure": {"energy_over_the_terrace_site_eV": -1.03, "nearest_neighbours_A": "1 Cu at 2.35, 2 Cu at 2.39, 2 Ta at 2.61", "distance_beyond_the_edge's_row_A": -0.47, "height_over_the_edge's_row_A": 1.14, "most_displaced_atom_of_the_slab": "Cu, by 1.55 Å, with its neighbours 1 Cu at 2.35, 1 Cu at 2.43, 2 Cu at 2.44, 2 Ta at 2.71 Å", "adatom's_Bader_charge_e": -0.28, "adatom's_Hirshfeld_moment_muB": 0.06, "cell's_moment_muB": 1.19, "change_in_the_work_function_eV": 0.23, "atoms_around_the_adatom_A": "Cu 0.00 0.00 0.00; Cu 0.00 2.20 -0.84; Cu -1.29 -1.53 -1.31; Cu 1.29 -1.53 -1.31; Ta 2.31 0.79 -0.91; Ta -2.31 0.79 -0.91; Cu 0.00 -0.26 -3.09; Cu 1.26 1.91 -2.90; Cu -1.26 1.91 -2.90; Cu 0.00 -3.61 -1.72; Cu 2.50 -0.29 -3.20; Cu -2.50 -0.29 -3.20"}}, "clean_surface": {"work_function_eV": {"r²SCAN+rVV10": 4.41, "PBEsol": 4.43, "RPBE": 4.19}}, "free_atom": {"moment_muB": {"r²SCAN+rVV10": 1.0, "PBEsol": 1.0, "RPBE": 1.0}}, "notes_on_the_results": {"doubts": ["The search met a structure in which the atom has gone beneath the surface, or displaced or reacted with its atoms, and which is 0.09 eV lower in r²SCAN+rVV10. So any barriers are those of a metastable adatom, and the barrier to that structure, which wasn't calculated, may be lower."]}, "run_times": ["r²SCAN+rVV10 relaxation of a bulk metal in the DFT code (1 atoms): 8 s on 8 vCPUs (AMD EPYC).", "r²SCAN+rVV10 relaxation of a clean slab (96 atoms): 857 s on 16 vCPUs (AMD EPYC).", "search for sites and paths on the learned potential PET-MAD-S v1.6.0 (97 atoms): 911 s on 8 vCPUs (AMD EPYC).", "r²SCAN+rVV10 single points that steer the search in the DFT code, 6 runs (97 atoms): 104 to 611 s each on 16 vCPUs (AMD EPYC, Intel Xeon).", "search for sites and paths on the learned potential PET-MAD-S v1.6.0, corrected to the DFT points so far, 6 runs (97 atoms): 279 to 1,757 s each on 8 vCPUs (AMD EPYC, Intel Xeon).", "r²SCAN+rVV10 points that settle a minimum, and its search for lower states, in the DFT code, 5 runs (97 atoms): 1,094 to 1,591 s each on 16 vCPUs (AMD EPYC, Intel Xeon).", "r²SCAN+rVV10 points that settle a saddle, and its search for lower states, in the DFT code, 5 runs (97 atoms): 983 to 3,327 s each on 16 vCPUs (AMD EPYC, Intel Xeon).", "r²SCAN+rVV10 single point of a clean slab, with the search for lower states, in the DFT code (96 atoms): 1,711 s on 16 vCPUs (Intel Xeon).", "r²SCAN+rVV10 states of a free atom in the DFT code (1 atoms): 31 s on 8 vCPUs (AMD EPYC).", "r²SCAN+rVV10 single points for the adatom's vibrations in the DFT code, 6 runs (97 atoms): 257 to 1,220 s each on 16 vCPUs (AMD EPYC, Intel Xeon).", "PBEsol relaxation of a bulk metal in the DFT code (1 atoms): 7 s on 8 vCPUs (AMD EPYC).", "PBEsol relaxation of a clean slab, 2 runs (96 atoms): 66 to 383 s each on 16 vCPUs (AMD EPYC, Intel Xeon).", "PBEsol single point of a clean slab, with the search for lower states, in the DFT code (96 atoms): 563 s on 16 vCPUs (Intel Xeon).", "PBEsol states of a free atom in the DFT code (1 atoms): 11 s on 8 vCPUs (AMD EPYC).", "PBEsol points that settle a minimum, and its search for lower states, in the DFT code, 3 runs (97 atoms): 612 to 650 s each on 16 vCPUs (AMD EPYC, Intel Xeon).", "PBEsol points that settle a saddle, and its search for lower states, in the DFT code, 5 runs (97 atoms): 553 to 964 s each on 16 vCPUs (AMD EPYC, Intel Xeon).", "RPBE relaxation of a bulk metal in the DFT code (1 atoms): 6 s on 8 vCPUs (AMD EPYC).", "RPBE relaxation of a clean slab, 2 runs (96 atoms): 203 to 958 s each on 16 vCPUs (Intel Xeon).", "RPBE single point of a clean slab, with the search for lower states, in the DFT code (96 atoms): 585 s on 16 vCPUs (AMD EPYC).", "RPBE states of a free atom in the DFT code (1 atoms): 11 s on 8 vCPUs (AMD EPYC).", "RPBE points that settle a minimum, and its search for lower states, in the DFT code, 3 runs (97 atoms): 727 to 998 s each on 16 vCPUs (AMD EPYC, Intel Xeon).", "RPBE points that settle a saddle, and its search for lower states, in the DFT code, 5 runs (97 atoms): 677 to 2,051 s each on 16 vCPUs (AMD EPYC, Intel Xeon).", "PBEsol points that settle a minimum, and its search for lower states, in the DFT code (97 atoms): 33 s on one H100.", "RPBE points that settle a minimum, and its search for lower states, in the DFT code (97 atoms): 47 s on one H100."]}